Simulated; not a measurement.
{"formula": "Sc5Mg3", "space_group": "Cmmm", "property": "relaxed structure and formation energy", "method": {"name": "r²SCAN", "program": "dft", "known_error": "On alloys and other crystals with few anions or none in our tests, it missed measured formation enthalpies by 0.05 eV per atom and volumes by 1.5% on average. Its competing phases and elements may have used any of our builds. Put on one zero, their energies agreed within 0.13 meV per atom in nine of ten, but about one magnetic run in fifty ended in another state."}, "notes": ["The hull is built from a list of measured and predicted phases of these elements, in the same method. Most of those were relaxed by a learned potential and then loosely by DFT, which in a few left the potential's cell as it was.", "In our tests the cohesive energies of 22 transition metals missed by 0.4 eV per atom on average, and a compound carries its elements' errors in proportion.", "The states at the Fermi level are averaged over about 0.1 eV.", "A label such as Sc1 counts that element's sites, in the structure's order.", "The formation energy is relative to hcp Sc (ferromagnetic in r²SCAN, unlike the real metal; the moments lower that metal by about 40 meV per Sc atom) and hcp Mg."], "caution": "Some of these results are doubtful; see the notes after them.", "values": {"formation_energy_eV_per_atom": 0.019, "energy_above_hull_meV_per_atom": 51, "cohesive_energy_eV_per_atom": 3.14, "band_gap_eV": 0.0, "states_at_fermi_level_per_eV_per_atom": 1.11, "unenhanced_sommerfeld_coefficient_mJ_per_K2_per_mol_of_atoms": 2.61, "density_g_per_cm3": 2.59, "volume_Å3_per_atom": 23.89, "magnetic_order": "antiferromagnetic", "kind_of_order_is_decided_in_this_method": true, "net_moment_μB_per_formula_unit": 0.0, "dimensions_of_bonding": 3, "is_polar": false, "nearest_neighbours_Å": {"Sc–Mg": 3.12, "Sc–Sc": 3.15}, "neighbours": {"Sc1": "8 Sc (4 at 3.15 and 4 at 3.17 Å) and 4 Mg at 3.49 Å", "Sc2": "6 Mg (4 at 3.14 and 2 at 3.15 Å) and 6 Sc (2 at 3.15 and 4 at 3.54 Å)", "Sc3": "6 Mg (4 at 3.12 and 2 at 3.18 Å) and 6 Sc (2 at 3.17 and 4 at 3.54 Å)", "Mg1": "8 Sc (4 at 3.12 and 4 at 3.15 Å) and 4 Mg at 3.59 Å", "Mg2": "10 Sc at 3.12 to 3.49 Å and 2 Mg at 3.59 Å"}, "lowest_mixture_of_other_formulas": [{"formula": "Sc4Mg3", "space_group": "I4/mmm", "share_of_atoms": 0.875, "formation_energy_eV_per_atom": -0.036, "structure_is_from": "Alexandria"}, {"formula": "Sc", "share_of_atoms": 0.125}], "energy_above_that_mixture_meV_per_atom": 51}, "structure": {"cell": {"a": 7.628, "b": 10.026, "c": 4.997}, "sites": [["Sc", "2a", 0, 0, 0], ["Sc", "4e", 0.25, 0.25, 0], ["Sc", "4h", 0.2553, 0, 0.5], ["Mg", "2b", 0.5, 0, 0], ["Mg", "4j", 0, 0.2431, 0.5]], "relaxed_in": "r²SCAN", "before_relaxation": {"source": "a calculated one from the Alexandria database", "space_group": "Cmmm", "cell": {"a": 8.096, "b": 9.687, "c": 4.84}, "sites": [["Sc", "2a", 0, 0, 0], ["Sc", "4e", 0.25, 0.25, 0], ["Sc", "4h", 0.2601, 0, 0.5], ["Mg", "2b", 0.5, 0, 0], ["Mg", "4j", 0, 0.2399, 0.5]]}}, "notes_on_the_results": {"notes": ["DFT reaches this structure both by itself and after a learned potential has taken the relaxation's first steps. No distortion of lower symmetry was looked for, except any that an order of spins or orbitals brings, so the crystal may be unstable against one.", "Another structure of this formula, one from Alexandria in space group P4/mmm, lies 45 meV per atom below the crystal. That structure has a formation energy of −0.027 eV per atom and 23.9 Å³ per atom, and is listed with 8 atoms in its primitive cell. On its own mesh of k-points, that structure's gap is zero in r²SCAN.", "DFT often gives a metal weak moments that the real one lacks, so this one's may not be real."]}, "run_times": {"relaxation_and_ground_state": ["The learned potential PET-MAD, first guess at the structure, which DFT may not use (8 atoms): 16 s on 4 vCPUs (AMD EPYC).", "r²SCAN single point, 18 runs (8 atoms): from 5 s (180 k-points, light settings) to 78 s (180 k-points, spin-polarised, light settings) on 4 vCPUs, summing to 9.1 min.", "r²SCAN single point, 18 runs (spin-polarised): from 9 s (16 atoms, 90 k-points, light settings) to 32 s (16 atoms, 96 k-points, light settings) on 16 vCPUs, summing to 5.2 min.", "r²SCAN relaxation, 4 runs (spin-polarised): from 10 s (8 atoms, 200 k-points, 2 steps) to 32 s (16 atoms, 108 k-points, 6 steps) on 16 vCPUs (AMD EPYC), summing to 76 s.", "r²SCAN single point with band energies (16 atoms, 240 k-points, bands at 135 k-points, spin-polarised): 38 s on 16 vCPUs (AMD EPYC).", "Together these used 2.5 vCPU-hours."]}}